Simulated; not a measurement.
{"formula": "Ca2ZrTiN4", "space_group": "P2/m", "property": "band gap under pressure", "method": {"name": "r²SCAN, from cells of slightly less and more volume with the shape and atoms relaxed, at 0 K", "program": "dft", "known_error": "In our tests of r²SCAN on nine mostly stiff crystals without moments, the gap's dE/d ln V was on average 1.0 eV from the measured one and its dE/dP 7 meV per GPa, though a soft crystal's error per GPa can be many times that."}, "caution": "The crystal's structure or ground state is in some doubt; see the notes after the results.", "values": {"gap_slope_with_pressure_meV_per_GPa": -7.3, "gap_slope_with_log_volume_eV": 1.34, "least_direct_gap_slope_with_log_volume_eV": 1.34, "hydrostatic_bulk_modulus_GPa": 182}, "structure": {"cell": {"a": 5.572, "b": 3.227, "c": 5.831, "beta": 108.55}, "sites": [["Ca", "1a", 0, 0, 0], ["Ca", "1e", 0.5, 0.5, 0], ["Zr", "1f", 0, 0.5, 0.5], ["Ti", "1g", 0.5, 0, 0.5], ["N", "2m", 0.2465, 0, 0.7118], ["N", "2n", 0.2719, 0.5, 0.2912]], "relaxed_in": "r²SCAN", "starting_structure": "a calculated one from the Alexandria database"}, "ground_state": {"method": "r²SCAN", "program": "dft", "energy_above_hull_meV_per_atom": 45, "band_gap_eV": 0.47, "magnetic_order": "none"}, "notes_on_the_results": {"notes": ["With 2% less and more volume (steps of 0.02 in ln V), and the shape and atoms relaxed, the pressure changes by +3.79 and −3.49 GPa, which is a bulk modulus of 182 GPa. Each 1% of volume changes a by 0.33%, b by 0.33% and c by 0.34%, and the angles too.", "The r²SCAN gap changes by −28 meV when squeezed and by +25 meV when stretched, so dE/d ln V is 1.34 eV and dE/dP is −7.3 meV per GPa.", "The gap stays direct, so the least direct gap has nearly the same slope.", "The remaining notes are on the crystal's structure and ground state.", "In r²SCAN, a gap as narrow as this crystal's is often half the real one, or less."]}, "run_times": {"this_property": ["r²SCAN relaxation in a fixed cell, 7 runs (8 atoms, 384 k-points): from 8 s (1 step) to 15 s (4 steps) on 16 vCPUs (AMD EPYC), summing to 77 s.", "r²SCAN single point with band energies, 3 runs (8 atoms, 240 k-points): from 12 s to 16 s (both of those: bands at 96 k-points) on 4 vCPUs (AMD EPYC), summing to 42 s.", "Together these used 23 vCPU-minutes."]}}